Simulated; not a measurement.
{"formula": "C11H15N5S", "space_group": "P-1", "property": "effective masses", "method": {"name": "r²SCAN+rVV10 without spin–orbit coupling or phonons, as the bare bands' conductivity masses, averaged over each edge's carriers at 300 K", "program": "The DFT code and BoltzTraP2 26.3.1"}, "notes": ["A carrier's mass is the harmonic mean over directions.", "The distance to the next band is the least at one k-point, among the states within 0.1 eV of the edge.", "A density-of-states mass gives the effective density of states at 300 K, and can lie under the conductivity mass where a band isn't parabolic.", "Coordinates of k are in the reciprocal axes of the conventional cell.", "The remaining notes are on the crystal's structure and ground state.", "In a crystal of molecules, the gap in r²SCAN+rVV10 was typically 35 to 45% narrower than by G₀W₀ in our tests."], "structure": {"cell": {"a": 7.46, "b": 9.557, "c": 9.649, "alpha": 115.25, "beta": 104.8, "gamma": 96.27}, "sites": [["C", "2i", 0.0036, 0.0922, 0.3772], ["C", "2i", 0.0185, 0.0399, 0.7914], ["C", "2i", 0.0903, 0.5016, 0.8336], ["C", "2i", 0.1234, 0.7444, 0.2243], ["C", "2i", 0.2482, 0.3857, 0.4639], ["C", "2i", 0.3491, 0.3265, 0.3431], ["C", "2i", 0.4341, 0.3405, 0.1357], ["C", "2i", 0.4436, 0.2065, 0.3348], ["C", "2i", 0.4446, 0.7792, 0.25], ["C", "2i", 0.4678, 0.8488, 0.7812], ["C", "2i", 0.4713, 0.7802, 0.8827], ["H", "2i", 0.075, 0.6221, 0.8635], ["H", "2i", 0.1143, 0.9395, 0.5852], ["H", "2i", 0.1008, 0.9865, 0.1706], ["H", "2i", 0.1529, 0.244, 0.7891], ["H", "2i", 0.1506, 0.0496, 0.8803], ["H", "2i", 0.1372, 0.1076, 0.468], ["H", "2i", 0.1473, 0.4609, 0.7333], ["H", "2i", 0.1917, 0.5042, 0.9393], ["H", "2i", 0.2111, 0.5512, 0.2356], ["H", "2i", 0.2481, 0.5107, 0.5004], ["H", "2i", 0.3157, 0.3732, 0.571], ["H", "2i", 0.3963, 0.9438, 0.7913], ["H", "2i", 0.4003, 0.8171, 0.9727], ["H", "2i", 0.4312, 0.3987, 0.0603], ["H", "2i", 0.4447, 0.1565, 0.4168], ["N", "2i", 0.0289, 0.1939, 0.7947], ["N", "2i", 0.0966, 0.5979, 0.2102], ["N", "2i", 0.2938, 0.8333, 0.2528], ["N", "2i", 0.3446, 0.3924, 0.2447], ["N", "2i", 0.4078, 0.2532, 0.7503], ["S", "2i", 0.0049, 0.7161, 0.616]], "relaxed_in": "r²SCAN+rVV10", "starting_structure": "a measured one from the Crystallography Open Database"}, "values": {"electron_mass_mₑ": 3.1, "electron_masses_by_direction_mₑ": {"at 10° from a": 1.2, "at 13° from [111]": 8.7, "at 6° from [01−1]": 43}, "electron_density_of_states_mass_mₑ": 5.5, "effective_density_of_conduction_states_at_300_K_per_cm3": 3.2e+20, "conduction_bottom_at": "zone-boundary point k = (0, 0.5, −0.5)", "distance_to_the_next_conduction_band_eV": 0.0, "hole_mass_mₑ": 5.3, "hole_masses_by_direction_mₑ": {"at 15° from b": 3.1, "at 22° from a": 5.3, "at 6° from the normal to the ab plane": 18}, "hole_density_of_states_mass_mₑ": 4.4, "effective_density_of_valence_states_at_300_K_per_cm3": 2.3e+20, "valence_top_at": "Γ", "distance_to_the_next_valence_band_eV": 0.07}, "ground_state": {"method": "r²SCAN+rVV10", "program": "dft", "energy_above_hull_meV_per_atom": 181, "magnetic_order": "none"}, "notes_on_the_results": {"notes": ["The remaining notes are on the crystal's structure and ground state.", "Its volume ends 7% smaller than in the measured structure from which it began. The calculation leaves out thermal and zero-point expansion."], "on_the_method": {"known_error": "We have no test on crystals of molecules or on bands as narrow as its electrons' and holes', whose masses depend strongly on the functional, and whose real carriers often hop as small polarons."}}, "run_times": {"this_property": ["r²SCAN+rVV10 single point with band energies, 5 runs (64 atoms, 3×3×3 k-mesh): from 12 s (bands at 58 k-points) to 78 s (bands at 295 k-points) on 16 vCPUs, summing to 4.4 min.", "BoltzTraP2, band interpolation and Boltzmann transport (64 atoms, 4 bands, 582 irreducible k-points): 6 s on 4 vCPUs (AMD EPYC).", "Together these used 70 vCPU-minutes."]}}